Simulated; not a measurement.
{"material": "amorphous Hf₆₆Al₁₆Zr₁₂Lu₆ oxide", "family": "amorphous high-κ oxides", "design": {"base": "Hf", "second": "Zr", "second_percent": 12, "third": "Al", "third_percent": 16, "fourth": "Lu", "fourth_percent": 6, "nitrogen": 0}, "nominal_atomic_percent": {"Al": 5.54, "Hf": 22.84, "Lu": 2.08, "O": 65.4, "Zr": 4.15}, "method": "One cell of this glass, which learned potentials quenched from the melt and DFT then relaxed. One cell's values scatter about the glass's. Springs kept the hot anions from pairing. So fast a quench leaves more disorder than a real glass has, and the composition may really crystallise or unmix. VASP then calculated the cells in r²SCAN+rVV10 at one k-point, without spin. A cell counts as relaxed if no force is over 0.15 eV/Å. A learned potential proposes how the ions follow a strain or a field, and directions in which it slides are pinned. That can leave one cell's modulus a fifth too high. The moduli are Voigt's averages, an upper bound. Neighbours are counted within 1.32 times the cation's usual distance to its three nearest anions, and their means are over the cations. The mean bond length averages each kind of bond's median. The formation energy is from the elements' crystals and molecules, whose runs had their own cutoff and k-meshes, with no correction. The electrons' responses are plain r²SCAN's. The spectrum is of independent electrons on a finer mesh, with the empty bands raised by HSE06's shift. Tauc's line is fitted where α is 30,000 to 200,000 per cm, and no gap is given where it ends well below the cells' lowest transitions. The index is at 633 nm, from ε∞ in a finite field, with that spectrum's dispersion.", "check_against_measurements": {"summary": "Against measurements on dense films and bulk glasses of oxides and oxynitrides, this method's mean error, and its root-mean-square error in a change, were: density 1% low and 5% (45 cases); Young's modulus 18% low and 21% (29 cases); index 1% high and 3% (34 cases); dielectric constant κ 3% low and 37% (76 cases); Tauc gap 13% low and 23% (31 cases, and 1 with no value). Over amorphous materials of all sorts, they were 1% high and 2% for 50 bond lengths, and 1% high and 13% for 53 coordination numbers. No formation energy or thermal conductivity was compared.", "properties": {"density": {"bar": "met", "least_change_taken_as_resolved": "12%"}, "Young's modulus": {"bar": "missed, with an error in a change of 21% (23% among films), against a bar of 11% and 64% for predicting no change", "least_change_taken_as_resolved": "26%"}, "refractive index": {"bar": "missed, with an error in a change of 4.1% among films, against a bar of 3.5% and 19% for predicting no change", "least_change_taken_as_resolved": "7%"}, "dielectric constant κ": {"bar": "missed, with an error in a change of 37% (45% among films), against a bar of 15% and 90% for predicting no change", "least_change_taken_as_resolved": "57%"}, "Tauc gap": {"bar": "missed, with an error in a change of 23%, against a bar of 9% and 39% for predicting no change", "least_change_taken_as_resolved": "26%"}, "mean bond length": {"bar": "missed, with an error in a change of 2.7% among films, against a bar of 2% and 22% for predicting no change", "least_change_taken_as_resolved": "4%"}, "mean coordination number": {"bar": "missed, with an error in a change of 13% (15% among films), against a bar of 10% and 69% for predicting no change", "least_change_taken_as_resolved": "17%"}}}, "atoms_in_the_cell": {"Al": 5, "Hf": 23, "Lu": 1, "O": 65, "Zr": 5}, "density_g_per_cm3": 8.093, "youngs_modulus_gpa": 142.826, "mean_coordination": 5.912, "mean_bond_length_angstrom": 2.075, "formation_energy_ev_per_atom": -3.649, "static_dielectric_constant": 17.966, "refractive_index": 2.051, "tauc_gap_ev": 5.642, "bulk_modulus_gpa": 114.52, "shear_modulus_gpa": 55.268, "electronic_dielectric_constant": 4.09, "hse06_gap_between_levels_at_gamma_ev": 5.611, "failures": [], "structure_from_the_learned_potential": {"cubic_cell_side_angstrom": 10.666, "positions_angstrom": {"Al": [[0.97, 9.193, 7.367], [4.263, 2.008, 8.999], [3.449, 10.571, 6.681], [4.878, 1.352, 1.036], [7.357, 3.26, 1.253]], "Hf": [[5.813, 3.554, 3.716], [0.566, 9.152, 4.058], [7.19, 2.449, 8.73], [3.322, 9.122, 9.397], [1.468, 7.522, 1.52], [9.655, 6.219, 7.188], [9.101, 7.699, 10.367], [1.058, 1.724, 7.554], [3.958, 3.861, 6.679], [8.25, 0.363, 3.288], [1.917, 6.121, 9.216], [6.843, 10.019, 10.591], [4.232, 6.247, 2.753], [10.384, 3.134, 2.328], [6.092, 8.222, 7.746], [4.762, 9.674, 3.189], [9.631, 4.599, 10.102], [1.269, 5.341, 4.328], [1.957, 0.024, 1.751], [3.215, 7.323, 6.318], [8.955, 3.08, 5.33], [6.074, 0.85, 5.744], [2.715, 1.938, 4.262]], "Lu": [[2.615, 3.774, 1.141]], "O": [[0.664, 6.121, 5.996], [7.717, 8.698, 9.116], [2.882, 10.508, 0.017], [2.319, 5.788, 2.116], [5.308, 9.139, 9.551], [6.082, 2.291, 1.952], [8.163, 0.631, 9.224], [2.013, 7.833, 8.139], [0.515, 1.364, 1.38], [5.815, 1.221, 10.001], [4.633, 2.28, 4.971], [8.261, 0.247, 1.294], [10.525, 10.657, 7.117], [8.797, 6.221, 9.059], [0.299, 1.817, 9.363], [3.262, 4.966, 10.114], [4.15, 4.083, 2.726], [5.478, 10.336, 1.398], [2.305, 1.125, 6.014], [3.661, 1.026, 2.514], [5.886, 5.62, 3.688], [0.393, 6.916, 10.563], [2.85, 7.58, 10.59], [2.842, 2.714, 8.065], [7.494, 2.036, 6.803], [7.645, 8.29, 0.995], [8.806, 5.937, 0.905], [2.479, 3.83, 5.299], [0.633, 7.196, 3.422], [6.998, 9.975, 6.831], [5.281, 3.438, 8.428], [1.506, 0.265, 3.751], [5.461, 7.889, 2.901], [7.583, 4.261, 2.662], [10.019, 9.562, 9.872], [3.229, 5.618, 7.441], [5.72, 6.524, 8.713], [5.717, 4.39, 5.761], [0.328, 5.127, 8.55], [2.191, 10.391, 8.071], [3.775, 2.365, 0.054], [7.814, 7.356, 6.832], [4.296, 10.309, 5.107], [5.266, 7.251, 6.064], [3.14, 6.452, 4.525], [1.734, 8.831, 5.761], [8.052, 6.933, 3.971], [4.729, 0.967, 7.465], [7.241, 2.057, 4.408], [6.867, 3.913, 10.385], [10.136, 8.203, 7.497], [9.401, 9.754, 4.251], [2.918, 8.815, 2.508], [0.533, 4.178, 0.698], [8.817, 3.457, 8.728], [10.499, 2.706, 6.38], [8.992, 2.803, 0.751], [4.116, 8.952, 7.357], [9.556, 1.861, 3.667], [10.173, 4.353, 3.96], [6.541, 10.348, 4.047], [8.495, 4.915, 6.079], [1.623, 3.129, 2.994], [5.491, 5.968, 1.084], [0.452, 9.281, 1.869]], "Zr": [[6.912, 6.168, 5.436], [7.321, 6.527, 2.228], [5.294, 5.131, 9.918], [9.874, 0.781, 10.571], [8.808, 9.827, 7.755]]}}, "structure_relaxed_by_dft": {"cubic_cell_side_angstrom": 10.665, "positions_angstrom": {"Al": [[0.964, 9.197, 7.376], [4.267, 1.996, 8.99], [3.439, 10.558, 6.679], [4.883, 1.338, 1.031], [7.354, 3.253, 1.247]], "Hf": [[5.816, 3.546, 3.719], [0.55, 9.164, 4.068], [7.195, 2.434, 8.718], [3.327, 9.119, 9.4], [1.483, 7.526, 1.529], [9.674, 6.216, 7.18], [9.114, 7.695, 10.356], [1.062, 1.726, 7.556], [3.964, 3.871, 6.685], [8.227, 0.382, 3.284], [1.921, 6.124, 9.214], [6.853, 10.007, 10.586], [4.241, 6.229, 2.754], [10.357, 3.16, 2.334], [6.087, 8.217, 7.745], [4.758, 9.661, 3.183], [9.623, 4.593, 10.088], [1.284, 5.337, 4.314], [1.954, 0.033, 1.752], [3.196, 7.322, 6.319], [8.946, 3.081, 5.33], [6.063, 0.834, 5.742], [2.714, 1.943, 4.262]], "Lu": [[2.596, 3.754, 1.143]], "O": [[0.701, 6.131, 6.004], [7.725, 8.696, 9.108], [2.894, 10.509, 0.021], [2.314, 5.782, 2.133], [5.314, 9.149, 9.54], [6.087, 2.278, 1.952], [8.162, 0.626, 9.224], [2.0, 7.843, 8.149], [0.526, 1.386, 1.378], [5.82, 1.215, 10.003], [4.633, 2.278, 4.976], [8.263, 0.25, 1.295], [10.529, 10.663, 7.13], [8.815, 6.222, 9.048], [0.297, 1.849, 9.363], [3.256, 4.967, 10.129], [4.145, 4.062, 2.729], [5.48, 10.321, 1.395], [2.313, 1.134, 6.016], [3.656, 1.032, 2.506], [5.896, 5.609, 3.69], [0.402, 6.928, 10.562], [2.862, 7.574, 10.595], [2.847, 2.716, 8.064], [7.511, 2.003, 6.79], [7.649, 8.292, 0.986], [8.803, 5.929, 0.891], [2.485, 3.834, 5.306], [0.659, 7.209, 3.437], [6.973, 9.965, 6.83], [5.286, 3.429, 8.417], [1.503, 0.266, 3.75], [5.459, 7.872, 2.899], [7.595, 4.243, 2.663], [10.022, 9.568, 9.88], [3.233, 5.626, 7.456], [5.715, 6.52, 8.724], [5.721, 4.389, 5.766], [0.33, 5.138, 8.547], [2.189, 10.396, 8.077], [3.79, 2.362, 0.046], [7.819, 7.364, 6.835], [4.273, 10.295, 5.1], [5.26, 7.247, 6.071], [3.157, 6.44, 4.531], [1.731, 8.848, 5.767], [8.054, 6.944, 3.962], [4.719, 0.962, 7.463], [7.227, 2.048, 4.406], [6.877, 3.9, 10.375], [10.134, 8.206, 7.506], [9.386, 9.791, 4.27], [2.919, 8.823, 2.493], [0.513, 4.195, 0.708], [8.809, 3.46, 8.696], [10.493, 2.691, 6.369], [8.987, 2.798, 0.738], [4.107, 8.946, 7.361], [9.531, 1.877, 3.655], [10.172, 4.366, 3.978], [6.52, 10.354, 4.037], [8.509, 4.923, 6.074], [1.596, 3.148, 3.018], [5.498, 5.942, 1.084], [0.454, 9.28, 1.885]], "Zr": [[6.919, 6.178, 5.437], [7.319, 6.53, 2.215], [5.286, 5.111, 9.92], [9.874, 0.794, 10.572], [8.797, 9.826, 7.734]]}}, "run_times": ["melt and quench on the learned potential PET-MAD-S 1.6 (with VASP's single points, to correct its pressure), 6 runs (99 to 101 atoms): 4,344 to 6,526 s each on 4 vCPUs (AMD EPYC, Intel Xeon).", "r²SCAN+rVV10 relaxation in VASP, 6 runs (99 to 101 atoms): 496 to 7,147 s each on 16 vCPUs (AMD EPYC, Intel Xeon).", "r²SCAN response to a field in VASP, 3 runs (99 to 101 atoms): 2,270 to 3,208 s each on 16 vCPUs (AMD EPYC).", "r²SCAN+rVV10 force constants in VASP, 3 runs (99 to 101 atoms): 849 to 1,330 s each on 16 vCPUs (AMD EPYC).", "r²SCAN+rVV10 elastic constants in VASP, 5 runs (99 to 101 atoms): 941 to 1,805 s each on 16 vCPUs (AMD EPYC, Intel Xeon).", "HSE06 levels in VASP, 3 runs (99 to 101 atoms): 314 to 526 s each on 16 vCPUs (AMD EPYC).", "r²SCAN optical spectrum in VASP, 3 runs (99 to 101 atoms): 958 to 1,015 s each on 16 vCPUs (AMD EPYC)."]}